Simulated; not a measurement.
{"formula": "Cu2MgTiSe4", "space_group": "I-42m", "property": "Raman spectrum", "method": {"name": "harmonic modes at Γ, from force constants, Born charges and Raman tensors by perturbation theory in r²SCAN, with Placzek's formula for a powder's areas at 532 nm and 300 K, off resonance", "program": "The DFT code, with our own scripts for the modes, their symmetries and their areas", "known_error": "In our tests on 40 insulators, half of 110 measured Raman lines were met within 1.4%, and nine in ten within 7%; the line of largest area was the one that is measured strongest in 8 of 10 crystals (whose spectra we took from memory), and no efficiency was set against a measured one."}, "notes": ["Strongest means of largest area. Widths aren't calculated, and a narrow line may stand taller.", "Only a few kinds of bond are examined in naming a mode's motion, so it may also stretch others.", "Copper's filled 3d levels lie too high in r²SCAN, which often makes the gap far too narrow, so the electrons' response may be several times too large.", "Stability away from Γ wasn't calculated.", "The remaining notes are on the crystal's structure and ground state.", "r²SCAN puts Cu's and Ag's filled d levels too high, so such a compound's gap is typically 0.6 to 1.1 eV too narrow, and can close."], "caution": "Some of these results are doubtful; see the notes after them.", "values": {"lines_allowed_by_symmetry": 14, "strongest_line_cm-1": 215, "strongest_line_percent_of_area": 56, "strongest_line_efficiency_1e-9_per_cm_per_sr": 10000, "total_efficiency_1e-9_per_cm_per_sr": 19000, "lines": [{"frequency_cm-1": 53, "symmetry": "B1", "area_percent_of_strongest": 2, "kinetic_energy_and_motion": "Cu 71%, Se 29%"}, {"frequency_cm-1": 62, "symmetry": "E", "area_percent_of_strongest": 4, "kinetic_energy_and_motion": "Se 55%, Cu 29%"}, {"frequency_cm-1": 81, "symmetry": "E", "area_percent_of_strongest": 2, "kinetic_energy_and_motion": "Se 49%, Cu 40%"}, {"frequency_cm-1": 91, "symmetry": "B2", "area_percent_of_strongest": 7, "kinetic_energy_and_motion": "Se 68%, Ti 17%"}, {"frequency_cm-1": 141, "symmetry": "B2", "area_percent_of_strongest": 2, "kinetic_energy_and_motion": "Cu 75%, Se 22%; stretches Cu–Se"}, {"frequency_cm-1": 161, "symmetry": "E", "area_percent_of_strongest": 6, "kinetic_energy_and_motion": "Cu 61%, Se 33%; stretches Cu–Se"}, {"frequency_cm-1": 166, "symmetry": "A1", "area_percent_of_strongest": 7, "kinetic_energy_and_motion": "Se 100%"}, {"frequency_cm-1": 183, "symmetry": "E", "area_percent_of_strongest": 26, "kinetic_energy_and_motion": "Se 54%, Cu 45%; stretches Cu–Se"}, {"frequency_cm-1": 188, "symmetry": "B1", "area_percent_of_strongest": 17, "kinetic_energy_and_motion": "Se 71%, Cu 29%; stretches Cu–Se"}, {"frequency_cm-1": 215, "symmetry": "A1", "area_percent_of_strongest": 100, "kinetic_energy_and_motion": "Se 100%"}, {"frequency_cm-1": 260, "symmetry": "B2", "area_percent_of_strongest": "<1", "kinetic_energy_and_motion": "Mg 74%, Se 25%"}, {"frequency_cm-1": 265, "symmetry": "E", "area_percent_of_strongest": "<1", "kinetic_energy_and_motion": "Mg 76%, Se 22%"}, {"frequency_cm-1": 317, "symmetry": "E", "area_percent_of_strongest": 5, "kinetic_energy_and_motion": "Ti 71%, Se 25%; stretches Ti–Se"}, {"frequency_cm-1": 327, "symmetry": "B2", "area_percent_of_strongest": 1, "kinetic_energy_and_motion": "Ti 71%, Se 25%; stretches Ti–Se"}], "optical_modes_by_where_symmetry_allows_them": {"Raman": "2A1 + 2B1", "Raman and infrared": "4B2 + 6E", "neither Raman nor infrared": "A2"}, "mean_electronic_permittivity": 9.64}, "structure": {"cell": {"a": 5.737, "c": 11.089}, "sites": [["Cu", "4d", 0, 0.5, 0.25], ["Mg", "2a", 0, 0, 0], ["Ti", "2b", 0, 0, 0.5], ["Se", "8i", 0.2377, 0.2377, 0.3691]], "relaxed_in": "r²SCAN", "starting_structure": "a calculated one from the Alexandria database"}, "ground_state": {"method": "r²SCAN", "program": "dft", "energy_above_hull_meV_per_atom": 73, "magnetic_order": "none"}, "notes_on_the_results": {"notes": ["In the vibration at 215 cm⁻¹, with the largest move of an atom taken as 0.1 Å, the first-order changes of length include +0.10 Å for Ti–Se (2.41 Å long), −0.04 Å for Cu–Se (2.42 Å long) and −0.03 Å for Mg–Se (2.58 Å long).", "With a least direct gap of only 0.87 eV in r²SCAN, the Raman strengths are rough, and in our test a gap of 1.2 eV gave ZnO the wrong strongest line. They grow fast as a gap narrows, so any error in the gap shows in them, and a laser of 2.33 eV that is near the real gap, or above it, gives other strengths, by resonance.", "Polar modes are given at their transverse frequencies, with only the Raman area that is scattered within about 15 cm⁻¹ of those. Their longitudinal and oblique waves scatter at other frequencies, up to 352 cm⁻¹, and are left out of the lines, the total and the shares."]}, "run_times": {"this_property": ["r²SCAN DFPT Γ-point phonons, permittivity and Born charges with their ground state (8 atoms, 147 k-points, further k-points of its own for the field's response): 54 s on 16 vCPUs (Intel Xeon).", "r²SCAN DFPT Raman tensors and χ⁽²⁾ with their ground state (8 atoms, 4×4×4 k-mesh, 7×7×7 k-mesh for the density and further k-points of its own for the field's response): 1.7 min on 16 vCPUs (Intel Xeon).", "Together these used 42 vCPU-minutes."]}}